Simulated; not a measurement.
{"formula": "Sc4RuPd", "space_group": "P4/mmm", "property": "Bader charges", "method": {"name": "r²SCAN, with Bader's analysis of the density", "program": "our DFT code", "known_error": "In our tests on over 100 crystals, our DFT code's and VASP's mean charges of an element differed by 0.01 e in the median, and by about 0.3 e at most, in perchlorates, where our DFT code's match a calculation with all the electrons."}, "notes": ["Sites are numbered by element in the order of the structure's list, and are given only where an element's atoms differ by 0.05 e or more.", "A Bader charge is not an oxidation state: in a salt it's usually smaller, and in an alloy it also counts how the atoms share the space.", "Our own script averages the atoms' charges, and gives any maximum of the density on a bond between two like atoms of a non-metal or metalloid to those atoms.", "Electrons between the atoms, as in an electride, count as an atom's unless the density has a maximum there.", "The remaining notes are on the crystal's structure and ground state.", "r²SCAN can give a metal moments that are too large, or that the real one lacks, and can choose the wrong order."], "caution": "The crystal's structure or ground state is in some doubt; see the notes after the results.", "values": {"mean_charges_e": {"Sc": 1.12, "Ru": -2.34, "Pd": -2.14}, "charges_of_unlike_sites_e": {"Sc1": 1.01, "Sc2": 1.23}, "mean_basin_volumes_Å3": {"Sc": 14.8, "Ru": 29.8, "Pd": 29.4}}, "structure": {"cell": {"a": 3.298, "c": 10.89}, "sites": [["Sc", "2g", 0, 0, 0.3522], ["Sc", "2h", 0.5, 0.5, 0.1375], ["Ru", "1a", 0, 0, 0], ["Pd", "1d", 0.5, 0.5, 0.5]], "relaxed_in": "r²SCAN", "starting_structure": "a calculated one from the Alexandria database"}, "ground_state": {"method": "r²SCAN", "program": "our DFT code", "energy_above_hull_meV_per_atom": 72, "magnetic_order": "antiferromagnetic", "kind_of_order_is_decided_in_this_method": false}, "notes_on_the_results": {"notes": ["The remaining notes are on the crystal's structure and ground state.", "The magnetic order is undecided, since the lowest states are too close to rank with confidence."]}, "run_times": {"this_property": ["Our DFT code, r²SCAN single point with Bader charges (12 atoms, 484 k-points, spin-polarised): 27 s on 16 vCPUs (AMD EPYC)."]}}